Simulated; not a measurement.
{"formula": "Pt2AuB", "space_group": "R3m", "property": "Mössbauer parameters", "of": {"nucleus": "197Au"}, "method": {"name": "r²SCAN", "program": "dft", "known_error": "Those of linear gold(I) were 11 to 38% too small, and those of square-planar gold(III) up to 1.9 mm/s off, most of all where the measured one is near zero."}, "notes": ["Spin–orbit coupling is left out, which can move the gradients at and beside Pt and Au. In our tests it moved some heavy elements' by next to nothing, and Bi's in Bi₂Se₃ by over half."], "values": {"sites": {"Au": {"isomer_shift_mm_per_s": null, "quadrupole_splitting_mm_per_s": -1.91, "Vzz_1e21_V_per_m2": -18.0, "asymmetry": 0, "Vzz_axis": "along c"}}}, "structure": {"cell": {"a": 3.22, "c": 19.357}, "sites": [["Pt", "3a", 0, 0, 0], ["Pt", "3a", 0, 0, 0.2203], ["Au", "3a", 0, 0, 0.4435], ["B", "3a", 0, 0, 0.6114]], "relaxed_in": "r²SCAN", "starting_structure": "a calculated one from the Alexandria database"}, "ground_state": {"method": "r²SCAN", "program": "dft", "energy_above_hull_meV_per_atom": 100, "magnetic_order": "none"}, "notes_on_the_results": {"notes": ["The parameters are for atoms at rest. Velocities are for the γ ray of 77.3 keV. The splitting has the sign of eQVzz, for the ground level's tabulated quadrupole moment Q of +547 mb (Stone, IAEA, INDC(NDS)-0833, 2021).", "At Au the isomer shift comes out as +0.17 mm/s.", "By Löwdin's projections in the DFT code, Au's d orbitals hold 9.73 electrons, and dxy + dx²−y² − (dxz + dyz)/2 − dz² is +0.04, with z along the axis of Vzz. These counts move charge from anions to cations, so they compare only between sites with like neighbours, and to about 0.03 electron. A positive imbalance makes Vzz more positive, but uneven p orbitals, which aren't counted, often outweigh it.", "The isomer shift is against a source in Pt, from the density at the nucleus by a straight line that is fitted to the measured shifts of 12 sites. It misses those by nearly a fifth of their range, so the shift isn't given as a value."]}, "run_times": {"this_property": ["r²SCAN single point with electric field gradients (4 atoms, 17,150 k-points): 11 min on 4 vCPUs (Intel Xeon).", "r²SCAN single point with electric field gradients on a coarser k-mesh as a check (4 atoms, 8,000 k-points): 84 s on 4 vCPUs (Intel Xeon).", "r²SCAN single point (4 atoms, 4,096 k-points): 39 s on 4 vCPUs (Intel Xeon).", "Together these used 53 vCPU-minutes."]}}